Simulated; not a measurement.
{"formula": "Sr3Pt2Ge4", "space_group": "C2/m", "property": "orbital make-up of the electronic states", "method": {"name": "r²SCAN, with Löwdin's projections of the states", "program": "our DFT code", "known_error": "In our tests on 61 crystals, our DFT code and VASP agreed within 0.05 eV on a centre and 1 point on a share nine times in ten, but another choice of orbitals often changes a share by 10 to 60% of itself, and typically moves a centre by 0.1 eV, or by 0.3 for an early metal's d and 0.7 for a metal's p."}, "notes": ["Our DFT code projects the states on free atoms' orbitals, made orthogonal by Löwdin's method, and our own script averages over energy, so counts and shares are approximate.", "A shell's centre is the mean energy of the middle 80% of its filled states, over all its element's atoms, and its marks are the means around their 10% and 90% points. Its count includes its share of the bonds, so a formally empty shell has one too.", "Energies are from the Fermi level, and states are counted down to −12 eV, or −17 for Ge 4s and Ge 4p. A shell may have gaps between its marks, so its centre is a mean and needn't be a level. Weight in a distant band can pull a mark far out, and the centre too.", "Densities of states are of both spins, and are converged to about 5%, except beside narrow peaks and in dips. Those at the Fermi level are averaged over about 0.1 eV, so beside a steep edge they take in its tail.", "The rest of the states lies in shells that aren't named, such as most elements' outer s, or in no orbital, as between the atoms. Most metals' empty p shells aren't projected on, so their neighbours' counts and shares take in part of that weight.", "The empty d shell of Sr is projected on for the shares, and not for the counts.", "The d shell of Sr is wide enough to take in part of the neighbours' states, so its weight at the Fermi level can be too high.", "These states are calculated without spin–orbit coupling, which would split Pt 5d."], "structure": {"cell": {"a": 12.066, "b": 4.153, "c": 8.895, "beta": 97.08}, "sites": [["Sr", "2a", 0, 0, 0], ["Sr", "4i", 0.3312, 0, 0.3367], ["Pt", "4i", 0.3907, 0, 0.7221], ["Ge", "4i", 0.0524, 0, 0.386], ["Ge", "4i", 0.2804, 0, 0.9356]], "relaxed_in": "r²SCAN", "starting_structure": "a calculated one from the Alexandria database"}, "values": {"filled_shells": {"Pt 5d": {"electrons_per_atom": 9.2, "centre_eV": -3.39, "lower_mark_eV": -4.8, "upper_mark_eV": -1.9}, "Ge 4s": {"electrons_per_atom": 1.5, "centre_eV": -8.66, "lower_mark_eV": -10.6, "upper_mark_eV": -3.2}, "Ge 4p": {"electrons_per_atom": 3.2, "centre_eV": -2.76, "lower_mark_eV": -6.2, "upper_mark_eV": -0.5}}, "states_at_the_fermi_level_per_eV_per_atom": 0.31, "mean_states_per_eV_per_atom_in_ranges_from_the_fermi_level": {"−1.5 to 0 eV": 0.5, "−0.3 to 0 eV": 0.36, "0 to 0.3 eV": 0.34, "0 to 1.5 eV": 0.36}, "shares_at_the_fermi_level_percent": {"Ge 4p": 45, "Sr 4d": 26, "Pt 5d": 15, "Ge 4s": 5, "the rest": 8}, "states_at_the_fermi_level_per_eV_per_atom_of_its_element": {"Sr 4d": 0.24, "Pt 5d": 0.21, "Ge 4s": 0.036, "Ge 4p": 0.31}}, "ground_state": {"method": "r²SCAN", "program": "our DFT code", "energy_above_hull_meV_per_atom": 17, "magnetic_order": "none"}, "notes_on_the_results": {"notes": ["Within 1.5 eV of the Fermi level the density of states, per eV and atom and averaged over about 0.1 eV, is highest (0.60) at −0.80 eV. Within 1.5 eV of the Fermi level it is lowest (0.30) at −0.05 eV."]}, "run_times": {"this_property": ["Our DFT code, r²SCAN single point with density of states, 2 runs (9 atoms, 324 k-points, 2,312-point k-mesh for the density of states): 65 to 66 s each on 16 vCPUs (AMD EPYC).", "Of these, the runs added for the analysis of the shells (methods run: r²SCAN) used 17 vCPU-minutes.", "Of these, the runs added for the analysis of the Fermi level (methods run: r²SCAN) used 18 vCPU-minutes.", "A calculation may also rest on runs that weren't added for it."]}}